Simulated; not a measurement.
{"material": "amorphous SiO₂/largely crystalline HfO₂ with an oxide layer of 75% Sr and 25% Nd", "family": "dipole layers between amorphous silica and largely crystalline hafnia", "design": {"dopant": "Nd", "codopant": "Sr", "share": 75}, "added_cations_1e14_per_cm2": {"Nd": 1.81, "Sr": 5.44}, "method": "Learned potentials made this structure. NEP89 quenched the two films, and PET-MAD relaxed them, and then, with every mass set to 25 u, melted the middle of the stack at 5000 K, held it at 3200 K for 4.5 ps, cooled it to 1400 K in 9 ps and then to 100 K, and relaxed it. r²SCAN in our DFT code at 500 eV (PAW, Γ point, dipole correction) then relaxed it for up to 12 steps, towards 0.12 eV/Å. Atoms tagged 0 stayed where the potentials put them, and those tagged 2 moved as one body. The undoped stacks' and crystalline oxides' values were calculated beforehand in our DFT code, with the same PAW files. A threshold shift is the vacuum step of a blank, which is the same stack with a layer of HfO₂, less this stack's. The learned potential is poor for open 4f shells, so it melted La in place of Nd, and only the DFT relaxation tells the two apart. There Nd is trivalent, with its 4f electrons held in the core, so their levels are left out of the gap.", "check_against_measurements": "This method missed its check: for six elements, differences between mean shifts were 0.32 V off, where 0.25 was allowed and predicting no change gives 0.44. That supports a large change's direction, and not its size. The other quantities are unchecked. No measured shift was compared for Nd. Measured with Sr alone, in other stacks: the most negative of five caps of unknown dose (Kirsch et al., Applied Physics Letters, 2008), whose shifts were 0.25 to 0.6 V in size (Sivasubramani et al., VLSI Symposium 2007).", "limits": "There is no silicon channel, gate metal or fixed charge, and the layer was put at the interface by hand. The potentials have no explicit long-range electrostatics. PET-MAD's energies favour large dipoles more than r²SCAN's do, so it probably exaggerates differences between layers. The slab's free faces can set its gap. The melt's height is fixed by an assumed volume for each oxide, which the added thickness mostly repeats.", "note": "This is one small glass. Its step scatters from glass to glass by 0.6 to 1.2 V, depending on the layer, so only the mean of many is a prediction. A state's shares are as our DFT code divides it among the atoms, and another division would give other shares.", "caution": "Some of these results are doubtful; see the notes after them.", "zero_of_the_shifts": "The blank only adds HfO₂ to HfO₂, which should shift nothing, yet its vacuum step lies 0.26 ± 0.05 V from that of the stack with no layer, for an unknown cause. So the zero of these shifts is unsure by about that much, and those from the blank were mostly more negative than the measured ones.", "threshold_shift_of_all_cells_V": {"mean": -0.955, "standard_error": 0.083, "cells": 128, "mean_from_the_stack_with_no_layer": -0.69}, "r2SCAN": {"vacuum_step_hafnia_less_silica_eV": -1.556, "slab_gap_eV": 4.185, "highest_filled_state_shares": {"O": 0.95, "Si": 0.05, "Hf": 0.0, "Sr": 0.0, "Nd": 0.0}, "lowest_empty_state_shares": {"O": 0.39, "Si": 0.0, "Hf": 0.61, "Sr": 0.0, "Nd": 0.0}, "threshold_shift_V": -0.062, "largest_force_left_eV_per_angstrom": 0.123, "dopants": {"Nd": {"effective_coordination_number": 6.11, "oxygen_bond_angstrom": 2.439, "share_of_its_oxygens_on_Si": 0.45, "share_of_its_oxygens_on_Hf": 0.64}, "Sr": {"effective_coordination_number": 6.02, "oxygen_bond_angstrom": 2.557, "share_of_its_oxygens_on_Si": 0.45, "share_of_its_oxygens_on_Hf": 0.61}}, "Si_O_Si_bridges": 44, "oxygens_on_one_Si": 9, "O_O_bonds": 0}, "structure_from_the_learned_potentials": {"cell_angstrom": [10.5, 10.5, 29.0], "elements": "O O O O O O Si Si O Si Si O Si Si O O O Si O O O O O Si O Si O O O O O O Si O O Si Si Si O Si O O O O Si O O O Si O O Si Si Si O Si O O O Si O Si O O O Si O O O Si O O O Hf O Hf O O Hf O O O O O Hf Hf O O O O O O Hf O Hf O O O O Hf O O O O O O Hf Hf Hf Hf O O Hf O O O Hf Hf O O O Hf O O O Hf Hf Hf O Hf O O O Hf Hf O O Hf O O O O O Hf Sr Sr O O Sr O O O O Nd Sr Nd Sr O Sr O O", "tags": "01001011010111000000111110000110010111011001010100001110001000111111111121122112221212221211211211112221111212112222212221212222212112111211211111111111111111111", "positions_angstrom": [[6.141, 8.973, 7.313], [10.214, 3.255, 12.112], [9.391, 1.949, 9.072], [10.166, 5.298, 6.266], [0.763, 7.789, 9.967], [6.963, 2.756, 8.425], [8.321, 3.199, 9.215], [0.786, 8.545, 14.064], [1.742, 6.793, 5.494], [5.24, 8.62, 9.991], [8.683, 5.002, 6.873], [8.542, 0.309, 11.118], [8.609, 3.529, 12.313], [3.44, 9.916, 13.739], [5.403, 3.307, 6.467], [3.148, 7.397, 7.671], [1.824, 9.548, 7.996], [3.17, 6.574, 6.267], [3.683, 3.306, 8.445], [4.172, 9.455, 9.062], [6.102, 9.554, 10.984], [8.053, 2.854, 13.637], [8.308, 5.16, 12.591], [3.429, 3.603, 10.044], [6.13, 7.493, 9.255], [0.199, 6.823, 6.017], [8.494, 9.266, 6.589], [4.538, 7.1, 5.538], [6.724, 8.22, 5.017], [6.23, 1.356, 12.086], [1.979, 4.252, 12.952], [7.877, 6.436, 6.651], [0.592, 8.653, 8.583], [1.824, 3.539, 10.398], [10.077, 9.801, 9.066], [9.01, 0.415, 9.552], [10.424, 7.147, 11.204], [5.401, 7.512, 13.652], [7.638, 0.006, 8.827], [7.577, 6.331, 11.718], [1.609, 7.429, 14.893], [3.407, 5.007, 6.518], [8.854, 4.558, 8.446], [0.53, 5.644, 11.304], [5.357, 8.448, 5.956], [2.071, 3.072, 19.009], [4.016, 9.436, 6.298], [4.171, 2.592, 11.074], [8.147, 7.855, 5.807], [7.968, 3.675, 6.187], [6.979, 1.038, 6.48], [7.304, 10.127, 7.3], [4.728, 1.863, 12.404], [5.252, 6.127, 9.829], [5.883, 8.06, 15.082], [4.506, 4.257, 7.434], [0.11, 7.644, 7.419], [5.345, 5.358, 8.347], [4.173, 8.533, 13.196], [3.329, 9.028, 7.746], [9.567, 7.525, 5.039], [6.842, 2.643, 6.815], [8.024, 3.338, 10.794], [9.991, 9.12, 14.875], [4.374, 7.418, 10.735], [7.1, 0.004, 11.87], [3.952, 5.102, 10.403], [7.427, 9.908, 13.332], [6.466, 5.595, 10.84], [1.005, 4.11, 11.68], [8.809, 7.169, 11.035], [4.696, 2.64, 13.841], [10.432, 3.599, 23.981], [6.979, 9.291, 18.377], [8.759, 5.132, 18.252], [10.431, 10.289, 22.455], [5.181, 9.171, 22.168], [6.937, 5.272, 20.211], [5.349, 6.583, 19.643], [5.18, 6.449, 21.969], [5.182, 3.919, 22.159], [6.929, 3.6, 23.978], [1.094, 0.34, 18.138], [8.681, 9.174, 22.163], [5.36, 1.298, 19.876], [6.931, 5.038, 22.449], [10.433, 6.405, 23.921], [10.429, 1.156, 23.932], [3.689, 2.236, 16.771], [1.68, 9.169, 22.164], [10.441, 5.218, 20.297], [3.451, 5.798, 20.098], [1.68, 7.697, 23.552], [10.384, 2.502, 20.07], [3.564, 3.891, 17.92], [8.682, 3.924, 22.166], [4.992, 3.05, 19.049], [0.372, 7.892, 12.586], [6.603, 3.26, 16.617], [7.899, 8.614, 14.839], [5.188, 1.198, 21.971], [8.681, 6.452, 21.966], [3.428, 8.845, 23.983], [3.44, 0.434, 20.129], [1.299, 5.436, 18.116], [1.725, 8.118, 18.443], [7.001, 3.855, 18.498], [1.681, 2.45, 23.557], [8.733, 6.562, 19.762], [5.18, 7.698, 23.555], [5.623, 0.362, 18.086], [8.728, 2.597, 18.184], [10.433, 5.036, 22.449], [3.431, 6.403, 23.924], [1.685, 6.446, 21.966], [10.429, 8.846, 23.98], [3.431, 10.283, 22.454], [10.471, 9.156, 18.826], [6.93, 6.406, 23.924], [6.931, 8.847, 23.981], [8.682, 1.204, 21.972], [1.557, 1.34, 19.858], [1.683, 3.917, 22.162], [7.426, 9.828, 16.36], [3.432, 3.597, 23.98], [3.432, 5.035, 22.45], [8.68, 7.702, 23.551], [5.182, 2.452, 23.554], [3.433, 1.155, 23.924], [8.713, 1.359, 19.861], [1.677, 1.197, 21.974], [9.036, 7.887, 18.08], [8.801, 10.422, 18.439], [6.931, 10.29, 22.456], [0.007, 3.826, 18.466], [6.935, 10.436, 20.269], [5.299, 5.362, 18.043], [8.681, 2.451, 23.558], [7.086, 7.776, 19.81], [10.46, 10.475, 20.404], [6.935, 1.157, 23.932], [0.432, 3.21, 16.576], [3.178, 4.755, 16.152], [1.543, 6.52, 19.768], [3.88, 6.963, 16.228], [2.859, 6.462, 12.342], [7.075, 2.501, 20.078], [8.331, 6.738, 15.156], [6.847, 4.768, 14.685], [3.895, 10.254, 15.244], [1.812, 9.768, 13.695], [4.728, 6.08, 13.882], [6.792, 7.346, 12.768], [5.713, 1.344, 15.758], [9.552, 1.178, 16.361], [2.404, 3.109, 14.937], [3.324, 9.96, 17.667], [10.395, 7.752, 20.261], [10.31, 6.44, 16.339], [5.087, 8.151, 18.316], [3.749, 0.569, 12.656]]}, "structure_after_r2SCAN": {"cell_angstrom": [10.5, 10.5, 29.0], "elements": "O O O O O O Si Si O Si Si O Si Si O O O Si O O O O O Si O Si O O O O O O Si O O Si Si Si O Si O O O O Si O O O Si O O Si Si Si O Si O O O Si O Si O O O Si O O O Si O O O Hf O Hf O O Hf O O O O O Hf Hf O O O O O O Hf O Hf O O O O Hf O O O O O O Hf Hf Hf Hf O O Hf O O O Hf Hf O O O Hf O O O Hf Hf Hf O Hf O O O Hf Hf O O Hf O O O O O Hf Sr Sr O O Sr O O O O Nd Sr Nd Sr O Sr O O", "tags": "01001011010111000000111110000110010111011001010100001110001000111111111121122112221212221211211211112221111212112222212221212222212112111211211111111111111111111", "positions_angstrom": [[6.141, 8.973, 7.313], [10.266, 3.267, 12.236], [9.391, 1.949, 9.072], [10.166, 5.298, 6.266], [0.789, 7.68, 9.868], [6.963, 2.756, 8.425], [8.328, 3.201, 9.213], [0.962, 8.659, 13.799], [1.742, 6.793, 5.494], [5.281, 8.624, 9.944], [8.683, 5.002, 6.873], [8.649, 0.23, 11.105], [8.638, 3.463, 12.355], [3.616, 10.12, 13.491], [5.403, 3.307, 6.467], [3.148, 7.397, 7.671], [1.824, 9.548, 7.996], [3.17, 6.574, 6.267], [3.683, 3.306, 8.445], [4.172, 9.455, 9.062], [6.178, 9.525, 10.925], [8.153, 2.639, 13.635], [8.208, 5.058, 12.682], [3.417, 3.676, 10.007], [6.16, 7.483, 9.212], [0.199, 6.823, 6.017], [8.494, 9.266, 6.589], [4.538, 7.1, 5.538], [6.724, 8.22, 5.017], [6.391, 1.444, 11.664], [2.136, 4.165, 13.028], [7.877, 6.436, 6.651], [0.592, 8.653, 8.583], [1.862, 3.461, 10.474], [10.077, 9.801, 9.066], [9.028, 0.413, 9.531], [10.512, 7.046, 11.133], [5.51, 7.684, 13.566], [7.638, 0.006, 8.827], [7.601, 6.256, 11.734], [1.754, 7.516, 14.633], [3.407, 5.007, 6.518], [8.854, 4.558, 8.446], [0.647, 5.579, 11.386], [5.357, 8.448, 5.956], [2.931, 3.121, 18.562], [4.016, 9.436, 6.298], [4.366, 2.799, 10.945], [8.147, 7.855, 5.807], [7.968, 3.675, 6.187], [6.979, 1.038, 6.48], [7.304, 10.127, 7.3], [4.956, 1.965, 12.154], [5.255, 6.148, 9.812], [6.007, 8.233, 14.989], [4.506, 4.257, 7.434], [0.11, 7.644, 7.419], [5.345, 5.358, 8.347], [4.322, 8.706, 13.053], [3.329, 9.028, 7.746], [9.567, 7.525, 5.039], [6.842, 2.643, 6.815], [8.121, 3.37, 10.802], [10.113, 9.225, 14.452], [4.426, 7.449, 10.715], [7.15, 0.034, 11.744], [3.857, 5.209, 10.314], [7.295, 10.115, 13.295], [6.438, 5.599, 10.86], [1.108, 4.044, 11.798], [8.897, 6.985, 11.042], [5.137, 2.681, 13.598], [11.399, 3.552, 23.535], [7.829, 9.289, 18.023], [9.641, 5.093, 17.856], [11.397, 10.243, 22.009], [6.148, 9.125, 21.722], [7.904, 5.234, 19.818], [6.305, 6.535, 19.197], [6.147, 6.403, 21.523], [6.148, 3.873, 21.713], [7.895, 3.554, 23.532], [2.106, 0.304, 17.741], [9.647, 9.128, 21.716], [6.296, 1.292, 19.473], [7.897, 4.992, 22.003], [11.4, 6.359, 23.474], [11.395, 1.11, 23.486], [4.622, 2.198, 16.578], [2.646, 9.123, 21.718], [11.402, 5.187, 19.845], [4.376, 5.701, 19.522], [2.646, 7.651, 23.106], [11.328, 2.462, 19.663], [4.557, 3.885, 17.643], [9.648, 3.878, 21.72], [5.926, 3.11, 18.84], [0.555, 7.935, 12.377], [7.506, 3.011, 16.331], [8.111, 8.597, 14.537], [6.155, 1.152, 21.525], [9.647, 6.405, 21.52], [4.394, 8.799, 23.536], [4.382, 0.423, 19.73], [2.082, 5.547, 17.577], [2.721, 8.116, 18.024], [7.934, 3.796, 18.162], [2.647, 2.404, 23.111], [9.676, 6.559, 19.325], [6.147, 7.652, 23.109], [6.498, 0.375, 17.728], [9.678, 2.6, 17.825], [11.399, 4.99, 22.003], [4.398, 6.356, 23.478], [2.652, 6.4, 21.52], [11.396, 8.8, 23.533], [4.397, 10.237, 22.008], [11.404, 9.151, 18.308], [7.896, 6.36, 23.477], [7.898, 8.801, 23.535], [9.648, 1.158, 21.525], [2.505, 1.319, 19.409], [2.649, 3.871, 21.716], [7.963, 9.854, 16.014], [4.398, 3.55, 23.533], [4.398, 4.989, 22.003], [9.646, 7.655, 23.105], [6.149, 2.406, 23.107], [4.4, 1.108, 23.478], [9.68, 1.289, 19.412], [2.643, 1.151, 21.528], [9.978, 7.821, 17.625], [9.706, 10.39, 17.935], [7.898, 10.243, 22.01], [0.916, 3.812, 18.078], [7.886, 10.396, 19.85], [6.375, 5.296, 17.59], [9.648, 2.405, 23.112], [8.042, 7.73, 19.398], [11.409, 10.428, 19.938], [7.902, 1.11, 23.485], [1.132, 3.264, 16.116], [4.184, 4.638, 15.827], [2.454, 6.512, 19.3], [3.718, 6.915, 15.998], [2.933, 6.491, 12.289], [8.045, 2.433, 19.693], [8.455, 6.761, 15.023], [6.726, 4.898, 14.843], [4.132, 10.675, 14.901], [1.997, 9.887, 13.495], [4.822, 6.259, 13.726], [6.946, 7.44, 12.712], [6.399, 1.296, 15.241], [9.779, 1.572, 15.687], [3.09, 2.913, 14.866], [4.323, 9.919, 17.3], [11.343, 7.753, 19.78], [10.543, 6.151, 15.831], [5.978, 8.154, 18.06], [3.885, 0.737, 12.357]]}, "notes_on_the_results": {"known_limit": "Where our DFT code holds a lanthanide's 4f shell in the core, it uses pslibrary's PAW files with an added f projector. That projector was set by agreement with VASP, so a repeat in VASP isn't wholly independent. "}, "run_times": ["melt and quench of 2 cells with the learned potential PET-MAD, 64 runs (161 atoms): 1,930 to 5,712 s each on 4 vCPUs (AMD EPYC, Intel Xeon).", "r²SCAN relaxation in our DFT code, 128 runs (161 atoms): 146 to 1,354 s each on 16 vCPUs (AMD EPYC, Intel Xeon).", "HSE06 single point in our DFT code, 4 runs (161 atoms): 535 to 1,103 s each on 16 vCPUs (AMD EPYC, Intel Xeon)."]}